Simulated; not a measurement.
{"formula": "PbZrO3", "space_group": "Cm", "property": "spin–orbit splittings at the band edges", "method": {"name": "r²SCAN with spin–orbit coupling", "program": "dft", "known_error": "In our tests on 11 semiconductors with no atom heavier than tellurium, r²SCAN's split-off energies were typically 5% under the measured ones (in Carrier and Wei, arXiv:cond-mat/0403409), while its gaps are usually too narrow, and its spin splittings have had only one test against measurement (Sakano et al., arXiv:1205.3005)."}, "notes": ["The bands, and so the gap, were made self-consistent with spin–orbit coupling, with no atom moved.", "Coordinates of k are in the reciprocal axes of the conventional cell.", "The remaining notes are on the crystal's structure and ground state.", "The gap in r²SCAN is typically 20 to 30% too narrow, by our tests.", "With spin–orbit coupling a gap in r²SCAN is usually too narrow, so it needn't be nearer the real one than the gap without."], "values": {"r²SCAN_gap_without_the_coupling_eV": 3.08, "r²SCAN_gap_with_the_coupling_eV": 2.82, "valence_top_at": "near k = (0, 0.98, 0)", "conduction_bottom_at": "near k = (0, 0.98, 0)", "valence_spin_splitting_meV": 11, "valence_spin_splitting_coefficient_α_eV_Å": 0.36, "conduction_spin_splitting_meV": 24, "conduction_spin_splitting_coefficient_α_eV_Å": 0.38}, "structure": {"cell": {"a": 8.392, "b": 8.266, "c": 4.203, "beta": 90.61}, "sites": [["Pb", "2a", 0, 0, 0], ["Pb", "2a", 0.4842, 0, 0.9489], ["Zr", "4b", 0.2134, 0.2504, 0.521], ["O", "2a", 0.1611, 0, 0.5524], ["O", "2a", 0.713, 0, 0.5792], ["O", "4b", 0.1873, 0.233, 0.0392], ["O", "4b", 0.4516, 0.2192, 0.5635]], "relaxed_in": "r²SCAN", "starting_structure": "a calculated one from the Alexandria database"}, "ground_state": {"method": "r²SCAN", "program": "dft", "energy_above_hull_meV_per_atom": 38, "magnetic_order": "none"}, "notes_on_the_results": {"notes": ["Without the coupling, neither edge is a threefold level that lies clear of the other bands, so no split-off energy is given.", "Spins at the valence edge: the band's two branches lie 11 meV apart. The edge lies 0.016 Å⁻¹ from the zone-boundary point k = (1, 0, 0), where time reversal makes them meet, and 3.2 meV higher than the band there. Near that point they part by 2αk, with a linear coefficient α of 0.36 eV Å along [0 1 0], 0.13 roughly along [1 0 3], and next to nothing at right angles to both. The spins mix Rashba's pattern with Dresselhaus's. Their component along any one axis makes up at most 89% of their squared length, with each direction of k weighted by its splitting squared. By the same measure, Rashba's pattern makes up 80%.", "Spins at the conduction edge: the band's two branches lie 24 meV apart. The edge lies 0.032 Å⁻¹ from the zone-boundary point k = (1, 0, 0), where time reversal makes them meet, and 4.6 meV lower than the band there. Near that point they part by 2αk, with a linear coefficient α of 0.38 eV Å roughly across [1 0 1] and next to nothing along it. The spins circle round the point at right angles to k, in Rashba's pattern. Their component along any one axis makes up at most 54% of their squared length, with each direction of k weighted by its splitting squared. By the same measure, Rashba's pattern makes up 97%."]}, "run_times": {"this_property": ["r²SCAN+SOC single point with band energies (10 atoms, 64 k-points, with a search for the band edges over many further k-points): 27 s on 16 vCPUs (AMD EPYC)."]}}